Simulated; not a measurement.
{"formula": "GaAs", "space_group": "F-43m", "property": "a dopant's or impurity's charge states, levels and formation energy", "of": {"defect": "Ta on Ga's site"}, "series": ["Guests on Ga's site in GaAs (F-43m)", "Ta on Ga's site in different crystals"], "results": {"r²SCAN": {"method": {"name": "r²SCAN supercell at one k-point, searched from several starting structures in PBEsol, corrected for its size, and set against HSE06's band edges, with the energies of the states that are stable or nearly so from a larger supercell of 128 atoms at four k-points", "program": "VASP 6.6.1 for the supercells and the alignment of the band edges, and our DFT code for the host's permittivities, gap in HSE06 and competing phases, with our own scripts for the search, the relaxations and the size correction", "known_error": "As it's run here, against 33 measured levels of 4d and 5d metals on a site (21 in Si or Ge), this method was 0.18 eV off on average, or 14% of the gap (35% at worst), and mostly too high, where guessing mid-gap is 26% off. Any that it didn't find in the gap (5) count as at its edge. That passed our mark. The tests of the method as it's run here weren't blind: the calculation, and our rules for which values count, were refined after results on those cases had been seen, though nothing was fitted to them. Formation energies were checked only for 8 interstitial 3d metals in Si, and were 0.43 eV (16%) from measured ones on average, and mostly too low.", "formation_energies": "They are VASP's, all shifted by under 0.01 eV, which is our DFT code's difference from it on single points at a charge of 0, each with its own elements. That is because VASP's PAW files here are lighter."}, "values": {"host_band_gap_in_HSE06_eV": 1.36, "stable_charges": [2, 1, 0], "transition_levels": [{"charges": "+2/+1", "above_valence_band_eV": 0.18, "below_conduction_band_eV": 1.18}, {"charges": "+1/0", "above_valence_band_eV": 0.54, "below_conduction_band_eV": 0.82}], "formation_energy_with_fermi_level_at_valence_band_top_eV": {"+2": 1.93, "+1": 2.11, "0": 2.65, "-1": 4.35, "-2": 6.28}, "formation_energy_with_fermi_level_in_mid_gap_eV": 2.65, "growth_for_these_energies": {"favours_the_defect": "most", "chemical_potentials_from_elements_at_0_K_eV": {"Ta": -0.93, "Ga": -0.57}, "in_equilibrium_with": ["solid TaAs from the Materials Project"]}, "unpaired_electrons": {"+2": 0, "+1": 1, "0": 2}, "capture_of_a_carrier": {"check_of_the_relaxation_energy": {"method": "r²SCAN in VASP, on its own structures, corrected for each cell's size", "in_the_first_supercell_at_one_k_point_eV": 0.12, "in_128_atoms_with_four_k_points_eV": 0.1}, "charge_before": 1, "captures": "electron", "zero_phonon_line_eV": 0.82, "relaxation_energy_eV": 0.12, "mean_phonon_energy_meV": 25, "huang_rhys_factor": 4.6, "classical_barrier_to_nonradiative_capture_eV": 1.04, "emission_peak_if_radiative_eV": 0.7, "emission_width_at_300_K_eV": 0.19}}, "bader_charges": {"method": "Bader's partition of r²SCAN's density in our DFT code, on VASP's structures and spins, in units of e. They are usually much smaller than formal charges.", "by_the_cell's_charge": {"+2": {"guest": 1.57, "atom_that_it_replaces": 0.77, "nearest_neighbours": [{"element": "As", "count": 4, "mean_charge": -0.87, "in_the_perfect_crystal": -0.77}]}, "+1": {"guest": 1.45, "atom_that_it_replaces": 0.77, "nearest_neighbours": [{"element": "As", "count": 4, "mean_charge": -0.88, "in_the_perfect_crystal": -0.77}]}, "0": {"guest": 1.29, "atom_that_it_replaces": 0.77, "nearest_neighbours": [{"element": "As", "count": 4, "mean_charge": -0.89, "in_the_perfect_crystal": -0.77}]}}}, "second_code": {"method": "Our DFT code repeated the stable states in r²SCAN as single points on VASP's structures and spins, with its own PAW files and its own energies of the elements. It then searched each for a lower electronic state, with the spin free and the atoms held. The structures, the band edges, any change in a larger supercell and any hydrogen-like estimate are taken from the first calculation, so those aren't checked.", "levels_above_valence_band": {"(+2/+1)": {"VASP_eV": 0.18, "dft_eV": 0.18, "difference_as_percent_of_the_gap": -0.3}, "(+1/0)": {"VASP_eV": 0.54, "dft_eV": 0.54, "difference_as_percent_of_the_gap": -0.2}}, "formation_energy_from_the_elements_in_mid_gap": {"VASP_eV": 2.29, "dft_eV": 2.29, "difference_as_percent": 0.0}, "search_by_charge": {"+2": "It found no state more than 0.05 eV lower.", "+1": "It found no state more than 0.05 eV lower.", "0": "It found no state more than 0.05 eV lower."}}, "g0w0": {"method": "Our DFT code ran G₀W₀ from r²SCAN, without spin–orbit coupling, on the host's own cell, with a k-mesh of 4×4×4, and on the defect's closed shells, with the supercell's 54 sites and one k-point. A closed shell's quasiparticle gives the level with the atoms held, and our own code corrects that for the cell's size, taking its charge as a point. VASP's energy of the relaxation that follows is added where an electron leaves, and subtracted where one arrives. A level that takes several electrons at once is the mean of its steps. These levels weren't converged in the cell's size or checked against measurements, and a d or f level can depend strongly on the functional from which G₀W₀ starts.", "host's_gap_eV": 1.41, "levels": {"(+2/+1)": {"r²SCAN's_level_as_percent_of_HSE06's_gap": 13, "G₀W₀'s_level_above_its_valence_band_eV": 0.33, "as_percent_of_its_gap": 24, "steps": [{"from_charge": 2, "to_charge": 1, "G₀W₀'s_level_with_the_atoms_held_eV": 0.42, "r²SCAN's_relaxation_energy_eV": 0.11, "change_in_a_larger_supercell_eV": 0.02}]}}}}, "HSE06": {"method": {"name": "HSE06 supercell at one k-point, with the atoms relaxed from where r²SCAN left them after a search in PBEsol, and corrected for its size, with r²SCAN's changes of energy in a larger supercell of 128 atoms at four k-points", "program": "Our DFT code, after the semilocal runs in VASP 6.6.1, with our own scripts for the search, the relaxations and the size correction", "known_error": "As it's run here, against 33 measured levels of 4d and 5d metals on a site (21 in Si or Ge), this method was 0.12 eV off on average, or 10% of the gap (32% at worst), and mostly too high, where guessing mid-gap is 26% off. Any that it didn't find in the gap (6) count as at its edge. That passed our mark. The tests of the method as it's run here weren't blind: the calculation, and our rules for which values count, were refined after results on those cases had been seen, though nothing was fitted to them."}, "values": {"host_band_gap_eV": 1.36, "stable_charges": [2, 1, 0], "transition_levels": [{"charges": "+2/+1", "above_valence_band_eV": 0.13, "below_conduction_band_eV": 1.23}, {"charges": "+1/0", "above_valence_band_eV": 0.55, "below_conduction_band_eV": 0.8}], "capture_of_a_carrier": {"check_of_the_relaxation_energy": {"method": "r²SCAN in VASP, on its own structures, corrected for each cell's size", "in_the_first_supercell_at_one_k_point_eV": 0.12, "in_128_atoms_with_four_k_points_eV": 0.1}, "charge_before": 1, "captures": "electron", "zero_phonon_line_eV": 0.8, "relaxation_energy_eV": 0.11, "mean_phonon_energy_meV": 26, "huang_rhys_factor": 4.2, "classical_barrier_to_nonradiative_capture_eV": 1.09, "emission_peak_if_radiative_eV": 0.69, "emission_width_at_300_K_eV": 0.19}}}, "DD-RSH-CAM": {"method": {"name": "DD-RSH-CAM supercell at one k-point, with the atoms relaxed from where r²SCAN left them after a search in PBEsol, and corrected for its size, with r²SCAN's changes of energy in a larger supercell of 128 atoms at four k-points", "program": "Our DFT code, after the semilocal runs in VASP 6.6.1, with our own scripts for the search, the relaxations and the size correction", "known_error": "As it's run here, against 31 measured levels of 4d and 5d metals on a site (21 in Si or Ge), this method was 0.17 eV off on average, or 13% of the gap (32% at worst), and mostly too high, where guessing mid-gap is 25% off. Any that it didn't find in the gap (6) count as at its edge. That passed our mark. It gave no value for 2 more. The tests of the method as it's run here weren't blind: the calculation, and our rules for which values count, were refined after results on those cases had been seen, though nothing was fitted to them."}, "values": {"host_band_gap_eV": 1.57, "stable_charges": [2, 1, 0], "transition_levels": [{"charges": "+2/+1", "above_valence_band_eV": 0.15, "below_conduction_band_eV": 1.42}, {"charges": "+1/0", "above_valence_band_eV": 0.56, "below_conduction_band_eV": 1.01}], "capture_of_a_carrier": {"check_of_the_relaxation_energy": {"method": "r²SCAN in VASP, on its own structures, corrected for each cell's size", "in_the_first_supercell_at_one_k_point_eV": 0.12, "in_128_atoms_with_four_k_points_eV": 0.1}, "charge_before": 1, "captures": "electron", "zero_phonon_line_eV": 1.01, "relaxation_energy_eV": 0.12, "mean_phonon_energy_meV": 26, "huang_rhys_factor": 4.4, "classical_barrier_to_nonradiative_capture_eV": 1.72, "emission_peak_if_radiative_eV": 0.89, "emission_width_at_300_K_eV": 0.19}}}}, "agreement": "The functionals r²SCAN, HSE06 and DD-RSH-CAM agree that this defect can turn positive (a donor level), and that it is stable at a charge of +2, +1 and 0. A level counts here however deep it is, and needn't dope the crystal. Of the levels that can be compared, (+1/0) differs most: r²SCAN, HSE06 and DD-RSH-CAM put it 40%, 40% and 36% of the way up their gaps, and differ by 4% of the gap. These results aren't independent: the hybrids start from r²SCAN's structures and spins, or from each other's, and try no other charge, and r²SCAN takes HSE06's band edges.", "formation_energy_from_the_elements_in_mid_gap": {"about": "The guest comes from its element at 0 K, and any atom that it replaces returns to its own, so no compound limits their chemical potentials. The Fermi level is in the middle of HSE06's gap, and each method has its own lowest charge there. The elements have r²SCAN's structures and magnetic orders in each method, but for weak moments and moves worth under 0.05 eV, and any change that r²SCAN found in a larger supercell is added in each. Unless it's noted otherwise, the r²SCAN and rev-vdW-DF2 values are VASP's, shifted by our DFT code's difference from it on single points in r²SCAN. The HSE06 value comes from the same code and supercells as its levels, with no dispersion forces. The rev-vdW-DF2 value comes from single points in VASP on r²SCAN's structures and spins, at each charge within 0.5 eV of the lowest in r²SCAN. HSE06's and rev-vdW-DF2's formation energies haven't been checked against measurements. HSE06's value rests on elemental Ta, and a hybrid is poorly suited to a metal with partly filled d bands.", "r²SCAN": {"program": "VASP, shifted towards our DFT code", "charge": 0, "energy_eV": 2.29}, "HSE06": {"program": "our DFT code", "charge": 0, "energy_eV": 2.4, "by_charge_with_fermi_level_at_valence_band_top_eV": {"+2": 1.72, "+1": 1.84, "0": 2.4}}, "rev-vdW-DF2": {"program": "VASP, shifted towards our DFT code", "charge": 0, "energy_eV": 2.63}, "agreement": {"on_the_sign": "they agree", "spread_eV": 0.34, "spread_as_percent_of_the_mean_size": 14}}, "explaining_quantities": {"about": "These are for the first supercell, and the charges that came out stable, except those whose energy is only an estimate. Each functional relaxes from the last one's structure, and stops once it's predicted to gain under 8 meV more (16 in r²SCAN, after its first step), so distances may be a few hundredths of an Å off its own minimum, or still the last one's. One k-point can split bonds that should be equal, by as much as 6% for a soft centre in a narrow gap, and so a splitting of that size doesn't show a real distortion. A guest's move off its site may be false too. Orbitals are Kohn–Sham ones at the supercell's one k-point, which misses the band edges, and count from that functional's own valence-band top with no correction for the cell's charge, so they aren't transition levels. The nearest atoms needn't all be bonded.", "host_band_edges_on_r²SCAN's_structure_with_the_mean_potentials_aligned": {"r²SCAN": {"valence_band_top_eV": 0.0, "conduction_band_bottom_eV": 0.93}, "HSE06": {"valence_band_top_eV": -0.17, "conduction_band_bottom_eV": 1.19}}, "host_static_permittivity_in_r²SCAN_principal_values": [13.6, 13.6, 13.6], "r²SCAN": {"moments_and_shares": "within VASP's atomic spheres", "nearest_atoms_of_the_replaced_atom_Å": {"As": [2.45, 2.45, 2.45, 2.45]}, "by_charge": {"+2": {"nearest_atoms_Å": {"As": [2.48, 2.49, 2.5, 2.5]}, "guest_off_its_site_Å": 0.09, "largest_move_of_a_host_atom_Å": 0.1, "the_cell's_moment_μB": 0, "highest_filled_orbital": {"eV": -0.31, "percent_on_the_guest": 3}, "lowest_empty_orbital": {"eV": 0.49, "percent_on_the_guest": 65}}, "+1": {"nearest_atoms_Å": {"As": [2.51, 2.51, 2.52, 2.52]}, "guest_off_its_site_Å": 0.08, "largest_move_of_a_host_atom_Å": 0.11, "the_cell's_moment_μB": 1, "moment_on_the_guest_μB": 0.64, "highest_filled_orbital": {"eV": 0.19, "percent_on_the_guest": 64}, "lowest_empty_orbital": {"eV": 0.61, "percent_on_the_guest": 66}}, "0": {"nearest_atoms_Å": {"As": [2.52, 2.52, 2.53, 2.54]}, "guest_off_its_site_Å": 0.04, "largest_move_of_a_host_atom_Å": 0.09, "the_cell's_moment_μB": 2, "moment_on_the_guest_μB": 1.16, "highest_filled_orbital": {"eV": 0.45, "percent_on_the_guest": 65}, "lowest_empty_orbital": {"eV": 1.53, "percent_on_the_guest": 36}}}}, "HSE06": {"moments_and_shares": "Hirshfeld's and Voronoi's, in our DFT code", "nearest_atoms_of_the_replaced_atom_Å": {"As": [2.45, 2.45, 2.45, 2.45]}, "by_charge": {"+2": {"nearest_atoms_Å": {"As": [2.47, 2.47, 2.48, 2.48]}, "guest_off_its_site_Å": 0.12, "largest_move_of_a_host_atom_Å": 0.1, "the_cell's_moment_μB": 0, "highest_filled_orbital": {"eV": -0.38, "percent_on_the_guest": 2}, "lowest_empty_orbital": {"eV": 0.89, "percent_on_the_guest": 50}}, "+1": {"nearest_atoms_Å": {"As": [2.49, 2.49, 2.5, 2.5]}, "guest_off_its_site_Å": 0.09, "largest_move_of_a_host_atom_Å": 0.1, "the_cell's_moment_μB": 1, "moment_on_the_guest_μB": 0.74, "highest_filled_orbital": {"eV": 0.03, "percent_on_the_guest": 48}, "lowest_empty_orbital": {"eV": 1.06, "percent_on_the_guest": 50}}, "0": {"nearest_atoms_Å": {"As": [2.49, 2.49, 2.51, 2.51]}, "guest_off_its_site_Å": 0.04, "largest_move_of_a_host_atom_Å": 0.06, "the_cell's_moment_μB": 2, "moment_on_the_guest_μB": 1.38, "highest_filled_orbital": {"eV": 0.33, "percent_on_the_guest": 51}, "lowest_empty_orbital": {"eV": 1.86, "percent_on_the_guest": 29}}}}, "DD-RSH-CAM": {"moments_and_shares": "Hirshfeld's and Voronoi's, in our DFT code", "nearest_atoms_of_the_replaced_atom_Å": {"As": [2.45, 2.45, 2.45, 2.45]}, "by_charge": {"+2": {"nearest_atoms_Å": {"As": [2.48, 2.48, 2.49, 2.49]}, "guest_off_its_site_Å": 0.11, "largest_move_of_a_host_atom_Å": 0.1, "the_cell's_moment_μB": 0, "highest_filled_orbital": {"eV": -0.36, "percent_on_the_guest": 2}, "lowest_empty_orbital": {"eV": 0.94, "percent_on_the_guest": 49}}, "+1": {"nearest_atoms_Å": {"As": [2.5, 2.5, 2.5, 2.51]}, "guest_off_its_site_Å": 0.1, "largest_move_of_a_host_atom_Å": 0.11, "the_cell's_moment_μB": 1, "moment_on_the_guest_μB": 0.76, "highest_filled_orbital": {"eV": 0.02, "percent_on_the_guest": 48}, "lowest_empty_orbital": {"eV": 1.1, "percent_on_the_guest": 50}}, "0": {"nearest_atoms_Å": {"As": [2.5, 2.5, 2.52, 2.52]}, "guest_off_its_site_Å": 0.05, "largest_move_of_a_host_atom_Å": 0.08, "the_cell's_moment_μB": 2, "moment_on_the_guest_μB": 1.4, "highest_filled_orbital": {"eV": 0.32, "percent_on_the_guest": 51}, "lowest_empty_orbital": {"eV": 1.93, "percent_on_the_guest": 29}}}}}, "structure": {"host": {"relaxed_in": "r²SCAN", "relaxed_by": "our DFT code", "cell": {"a": 5.668}, "sites": [["Ga", "4a", 0, 0, 0], ["As", "4c", 0.25, 0.25, 0.25]], "starting_structure": "a measured one from the Crystallography Open Database"}, "defect_in_r²SCAN": {"supercell_vectors_Å": [[-8.502, 0.0, 8.502], [0.0, 8.502, 8.502], [-8.502, 8.502, 0.0]], "the_16_nearest_atoms_from_the_guest_by_charge_Å": {"+2": [["As", -1.4, 1.5, -1.39], ["As", 1.39, 1.52, 1.39], ["As", 1.47, -1.37, -1.49], ["As", -1.5, -1.37, 1.46], ["Ga", 2.87, -2.79, 0.04], ["Ga", 0.03, -2.79, 2.88], ["Ga", -0.06, -2.79, -2.9], ["Ga", -2.9, -2.79, -0.07], ["Ga", 2.86, 0.05, 2.86], ["Ga", 2.87, 0.15, -2.89], ["Ga", -2.89, 0.15, 2.87], ["Ga", -2.88, 0.05, -2.88], ["Ga", -0.07, 2.96, 2.86], ["Ga", 2.86, 2.96, -0.08], ["Ga", 0.04, 2.95, -2.88], ["Ga", -2.88, 2.96, 0.05]], "+1": [["As", 1.5, -1.4, -1.45], ["As", -1.52, -1.39, 1.44], ["As", 1.42, 1.54, 1.41], ["As", -1.43, 1.52, -1.41], ["Ga", 0.02, -2.78, 2.85], ["Ga", -0.04, -2.78, -2.86], ["Ga", 2.89, -2.8, 0.02], ["Ga", -2.9, -2.79, -0.04], ["Ga", 2.85, 0.07, 2.85], ["Ga", -2.87, 0.07, -2.86], ["Ga", 2.86, 0.12, -2.87], ["Ga", -2.88, 0.12, 2.86], ["Ga", 2.84, 2.94, -0.04], ["Ga", -2.86, 2.94, 0.03], ["Ga", -0.04, 2.94, 2.85], ["Ga", 0.02, 2.94, -2.86]], "0": [["As", 1.46, -1.43, -1.47], ["As", -1.47, -1.43, 1.46], ["As", 1.44, 1.5, 1.44], ["As", -1.45, 1.5, -1.45], ["Ga", 0.01, -2.82, 2.85], ["Ga", 2.85, -2.82, 0.01], ["Ga", -0.01, -2.81, -2.86], ["Ga", -2.86, -2.81, -0.02], ["Ga", -2.85, 0.05, 2.84], ["Ga", 2.85, 0.05, 2.85], ["Ga", 2.84, 0.05, -2.85], ["Ga", -2.86, 0.05, -2.86], ["Ga", 2.84, 2.89, -0.01], ["Ga", -0.01, 2.9, 2.84], ["Ga", -2.85, 2.89, 0.0], ["Ga", 0.0, 2.89, -2.85]]}}}, "notes": {"on all the methods": ["Charges from +2 to −4 were calculated, in a supercell of 54 atoms whose images lie 12.0 Å apart. There, at one mean-value k-point, away from Γ, VASP relaxed 54 defect structures with PBEsol, and then, with r²SCAN, the best at each charge that the defect held. A relaxation stops, often at its first step in the second functional, once it is predicted to gain under 4 meV more in the first or 8 meV in the second (16 after its first step), and that gain is counted. One that runs out of steps may have up to 50 meV left. The size correction (after Kumagai and Oba) uses a static permittivity of 13.6. Of the structures in PBEsol, 16 began from random distortions, at charges of +2, +1, 0 and −1. Where PBEsol left other forms near the best there, the lowest few were relaxed in r²SCAN too. Last, seven in PBEsol began from the best structure of a nearby charge. That stage found no clearly lower state that is counted.", "Only the nearest neighbours are listed, so longer bonds may be left out.", "Every value leaves out spin–orbit coupling, which in r²SCAN narrows the host's gap by 0.11 eV (11%). It is strong in the 5d shell of Ta, so any level or spin that involves that shell is less sure.", "The host was relaxed with its symmetry kept. On a coarser k-mesh that both codes took, VASP's gap with the supercell's PAW files differs from our DFT code's in HSE06 by −0.016 eV (−1.2%), and in DD-RSH-CAM by −0.075 eV (−4.7%). The conduction-band bottom is set by our DFT code's gap, so depths below it from VASP's cells would change by as much against VASP's own.", "DD-RSH-CAM's share of exact exchange comes from the electronic permittivity in r²SCAN, and wasn't made self-consistent. Fitted to the screening in the random-phase approximation on r²SCAN's bands, its inverse range is 1.20 Å⁻¹.", "The search can still miss a lower structure. In 91 settled defects of a random sample, twelve further random starting structures at each charge that they held lowered the least energy at some Fermi level by over 0.1 eV in 11, in r²SCAN's first supercell. The median of those falls was 0.4 eV (17% of the gap), and the largest 1.9 eV. Counting unstable charges too, 27 of 424 states fell by over 0.1 eV. This record's values include no such further random structures.", "To scale any error here, 0.1 eV is 7.4% of this crystal's gap in HSE06. The tests and other runs of ours that the methods' notes cite mostly used earlier builds of the programs."], "on r²SCAN": ["Aligned by the mean electrostatic potential, HSE06's valence-band top lies 0.17 eV below r²SCAN's, and its conduction-band bottom 0.25 eV above r²SCAN's, whose gap is 0.93 eV with the supercell's settings. Unless it is said below, a deep level stays put while those edges move, so its depth changes by that edge's shift.", "With r²SCAN, VASP also relaxed the states that are stable or nearly so in a larger supercell, of 128 atoms whose images lie 16.0 Å apart, and corrected them likewise. That changed their energies by +0.03 eV at +2, +0.05 eV at +1 and +0.03 eV at 0. In that cell they and the perfect crystal were last relaxed with four k-points in place of one, which by itself changed their energies by up to 0.03 eV. The results include those changes, while the structures and the relaxation that follows a capture are the first cell's. Any other charge takes the change of the nearest one that was repeated. Counting from the valence-band top, the first cell alone gave (+2/+1) at 0.16 eV; (+1/0) at 0.56 eV.", "No negative state was found to be stable in the gap (though the crossing (0/−1) lies only 0.35 eV inside the conduction band).", "At a charge of +2, it has 4 As at 2.49 Å, where Ga had 4 As at 2.45 Å. At a charge of +1, with one unpaired electron and 77% of the atoms' spin on one Ta, it has 4 As at 2.52 Å, where Ga had 4 As at 2.45 Å. At a charge of 0, with two unpaired electrons and 76% of the atoms' spin on one Ta, it has 4 As at 2.53 Å, where Ga had 4 As at 2.45 Å.", "At a charge of +1 the defect can capture an electron from the conduction-band bottom, which frees 0.82 eV. The atoms then move, by 1.4 amu^½ Å in mass-weighted distance, and give 0.12 eV to phonons, so the emission peaks at 0.70 eV. Of that relaxation, 0.02 eV is the correction for the cell's size, mostly for the ions' polarisation beyond it. The motion and its forces are only those within the cell. By the forces that set off that motion, the phonons' mean energy is 25 meV, and so the Huang–Rhys factor is 4.6. That makes the band 0.13 eV wide at half its height in the cold, and 0.19 eV at 300 K. The two states' parabolas cross 1.0 eV up, which is the classical barrier to capture without light. Any error in HSE06's gap passes into these energies. Stiff modes rule the phonons' mean energy, so the Huang–Rhys factor is a lower bound. This isn't the light of a transition within Ta's own d or f shells, which wasn't calculated. In our tests of an earlier version of this method in GaN, emission peaks were 0.15 to 0.9 eV too low, or 4 to 26% of its gap.", "Where Ta has a partly filled d or f shell, its levels are less sure, since r²SCAN misplaces such a shell. That near the valence-band top, and at so high a charge, (+2/+1) may not lie in the gap at all, given the error of the correction for the cell's size.", "With the Fermi level at the valence-band top, the formation energy is 8.44 eV at a charge of −3 and 10.28 eV at −4. By these runs those charges are never stable, and in a larger cell the defect may not keep them.", "The chemical potentials rest on energies at 0 K in r²SCAN, by our DFT code, of the elements, the host and any competing phases, each relaxed within its symmetry and searched for lower magnetic states in small cells. Those phases were picked from lists of known and predicted crystals by earlier calculations and learned potentials' estimates, so one may have been missed. Unmeasured cells that seem to be only the host with a little of the guest weren't counted.", "The formation energy depends only on the difference between the two chemical potentials, and other pairs may give the same."], "on HSE06": ["Our DFT code then relaxed the perfect cell and eight of the defect's structures in HSE06, on the same lattice. The perfect cell's atoms hardly moved. The valence-band top is the perfect cell's highest level, moved by HSE06's step from its k-point to the true top, and the gap of 1.4 eV is HSE06's by our DFT code.", "At each structure's end our DFT code searched for a lower electronic state, with the net spin free. The atoms were held in that search, so it can miss a state that is lower only once they have moved. For the states that count it found none more than 0.03 eV lower.", "With r²SCAN, VASP also relaxed the states that are stable or nearly so in a larger supercell, of 128 atoms whose images lie 16.0 Å apart, and corrected them likewise. That changed their energies by +0.03 eV at +2, +0.05 eV at +1 and +0.03 eV at 0. In that cell they and the perfect crystal were last relaxed with four k-points in place of one, which by itself changed their energies by up to 0.03 eV. HSE06 wasn't run in that cell, and its energies at those charges are given the same changes. Any other charge takes the change of the nearest one that was repeated.", "As the Fermi level rises through the gap, the defect's charge goes from +2 to +1, then 0. (+2/+1) lies 0.13 eV above the valence-band top and 1.23 eV below the conduction-band bottom. (+1/0) lies 0.55 eV above the valence-band top and 0.80 eV below the conduction-band bottom. No negative state was found to be stable in the gap (though the crossing (0/−1) lies only 0.37 eV inside the conduction band).", "Counting from the valence-band top, the study from r²SCAN's energies, in the same gap, has (+2/+1) at 0.18 eV; (+1/0) at 0.54 eV.", "At a charge of +2, it has 4 As at 2.47 Å, where Ga had 4 As at 2.45 Å. At a charge of +1, with one unpaired electron and 74% of the atoms' spin on one Ta, it has 4 As at 2.49 Å, where Ga had 4 As at 2.45 Å. At a charge of 0, with two unpaired electrons and 69% of the atoms' spin on one Ta, it has 4 As at 2.50 Å, where Ga had 4 As at 2.45 Å.", "The defect's own relaxation in HSE06 gained 0.01 eV at +2, 0.00 eV at +1, 0.01 eV at 0, 0.00 eV at −1, 0.01 eV at −2, 0.02 eV at −3 and 0.01 eV at −4.", "At a charge of +1 the defect can capture an electron from the conduction-band bottom, which frees 0.80 eV. The atoms then move, by 1.6 amu^½ Å in mass-weighted distance, and give 0.11 eV to phonons, so the emission peaks at 0.69 eV. Of that relaxation, 0.02 eV is the correction for the cell's size, mostly for the ions' polarisation beyond it. The motion and its forces are only those within the cell. By the forces that set off that motion, the phonons' mean energy is 26 meV, and so the Huang–Rhys factor is 4.2. That makes the band 0.13 eV wide at half its height in the cold, and 0.19 eV at 300 K. The two states' parabolas cross 1.1 eV up, which is the classical barrier to capture without light. Any error in HSE06's gap passes into these energies. Stiff modes rule the phonons' mean energy, so the Huang–Rhys factor is a lower bound. This isn't the light of a transition within Ta's own d or f shells, which wasn't calculated. This hybrid's light, as it's calculated here, wasn't checked against measurement.", "Where Ta has a partly filled d or f shell, its levels are less sure, since its starting structures and spins come from semilocal functionals, and a hybrid too can misplace such a shell. That near the valence-band top, and at so high a charge, (+2/+1) may not lie in the gap at all, given the error of the correction for the cell's size."], "on DD-RSH-CAM": ["Our DFT code then relaxed the perfect cell and eight of the defect's structures in DD-RSH-CAM, on the same lattice. The perfect cell's atoms hardly moved. The valence-band top is the perfect cell's highest level, moved by DD-RSH-CAM's step from its k-point to the true top, and the gap of 1.6 eV is DD-RSH-CAM's by our DFT code. DD-RSH-CAM's share of exact exchange falls from 100% at short range to 9% at long range, which is the inverse of the crystal's electronic permittivity, and is half way between at 0.4 Å.", "At each structure's end our DFT code searched for a lower electronic state, with the net spin free. The atoms were held in that search, so it can miss a state that is lower only once they have moved. For the states that count it found none more than 0.03 eV lower.", "With r²SCAN, VASP also relaxed the states that are stable or nearly so in a larger supercell, of 128 atoms whose images lie 16.0 Å apart, and corrected them likewise. That changed their energies by +0.03 eV at +2, +0.05 eV at +1 and +0.03 eV at 0. In that cell they and the perfect crystal were last relaxed with four k-points in place of one, which by itself changed their energies by up to 0.03 eV. DD-RSH-CAM wasn't run in that cell, and its energies at those charges are given the same changes. Any other charge takes the change of the nearest one that was repeated.", "As the Fermi level rises through the gap, the defect's charge goes from +2 to +1, then 0. (+2/+1) lies 0.15 eV above the valence-band top and 1.42 eV below the conduction-band bottom. (+1/0) lies 0.56 eV above the valence-band top and 1.01 eV below the conduction-band bottom. No negative state was found to be stable in the gap (though the crossing (0/−1) lies only 0.18 eV inside the conduction band).", "Counting from the valence-band top, the study from r²SCAN's energies, in HSE06's gap of 1.4 eV, has (+2/+1) at 0.18 eV; (+1/0) at 0.54 eV. That puts (+2/+1) 1.18 eV and (+1/0) 0.82 eV below HSE06's conduction-band bottom.", "At a charge of +2, it has 4 As at 2.48 Å, where Ga had 4 As at 2.45 Å. At a charge of +1, with one unpaired electron and 76% of the atoms' spin on one Ta, it has 4 As at 2.50 Å, where Ga had 4 As at 2.45 Å. At a charge of 0, with two unpaired electrons and 70% of the atoms' spin on one Ta, it has 4 As at 2.51 Å, where Ga had 4 As at 2.45 Å.", "The defect's own relaxation in DD-RSH-CAM gained 0.01 eV at +2, 0.01 eV at +1, 0.01 eV at 0, 0.01 eV at −1, 0.02 eV at −2, 0.04 eV at −3 and 0.04 eV at −4.", "At a charge of +1 the defect can capture an electron from the conduction-band bottom, which frees 1.01 eV. The atoms then move, by 1.6 amu^½ Å in mass-weighted distance, and give 0.12 eV to phonons, so the emission peaks at 0.89 eV. Of that relaxation, 0.02 eV is the correction for the cell's size, mostly for the ions' polarisation beyond it. The motion and its forces are only those within the cell. By the forces that set off that motion, the phonons' mean energy is 26 meV, and so the Huang–Rhys factor is 4.4. That makes the band 0.13 eV wide at half its height in the cold, and 0.19 eV at 300 K. The two states' parabolas cross 1.7 eV up, which is the classical barrier to capture without light. Any error in DD-RSH-CAM's gap passes into these energies. Stiff modes rule the phonons' mean energy, so the Huang–Rhys factor is a lower bound. This isn't the light of a transition within Ta's own d or f shells, which wasn't calculated. This hybrid's light, as it's calculated here, wasn't checked against measurement.", "Where Ta has a partly filled d or f shell, its levels are less sure, since its starting structures and spins come from semilocal functionals, and a hybrid too can misplace such a shell. That near the valence-band top, and at so high a charge, (+2/+1) may not lie in the gap at all, given the error of the correction for the cell's size."]}, "run_times": ["HSE06 single point, with a search for lower states, in our DFT code (54 atoms): 153 s on 8 vCPUs (AMD EPYC).", "HSE06 relaxation, with a search for lower states, in our DFT code (54 atoms): 97 s on 8 vCPUs (AMD EPYC).", "HSE06 band edges of the host in our DFT code (2 atoms): 4 s on 16 vCPUs (AMD EPYC).", "HSE06 relaxation, with a search for lower states, in our DFT code, 8 runs (54 atoms): 13 to 30 s each on one H200.", "DD-RSH-CAM single point, with a search for lower states, in our DFT code (54 atoms): 197 s on 8 vCPUs (AMD EPYC).", "DD-RSH-CAM relaxation, with a search for lower states, in our DFT code (54 atoms): 93 s on 8 vCPUs (AMD EPYC).", "DD-RSH-CAM band edges of the host in our DFT code (2 atoms): 6 s on 16 vCPUs (AMD EPYC).", "DD-RSH-CAM relaxation, with a search for lower states, in our DFT code, 8 runs (54 atoms): 23 to 47 s each on one H200.", "HSE06 single point, with a search for lower states, in our DFT code (54 atoms): 12 s on one H200.", "DD-RSH-CAM single point, with a search for lower states, in our DFT code (54 atoms): 25 s on one H200.", "HSE06 single point of a reference in our DFT code, 2 runs (1 to 4 atoms): 13 to 23 s each on 8 vCPUs (AMD EPYC).", "r²SCAN single point, with a search for lower states, in our DFT code, 4 runs (54 atoms): 32 to 172 s each on 8 vCPUs (AMD EPYC, Intel Xeon).", "r²SCAN single point of a reference in our DFT code, 2 runs (1 to 4 atoms): 4 s each on 8 vCPUs (AMD EPYC).", "G₀W₀ of the host in our DFT code (2 atoms): 6 s on 16 vCPUs (AMD EPYC).", "G₀W₀ of a doped supercell in our DFT code (54 atoms): 61 s on 16 vCPUs (AMD EPYC)."]}